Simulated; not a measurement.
{"formula": "MgInAl2", "space_group": "P4mm", "property": "plasma frequency and Fermi velocity", "method": {"name": "r²SCAN", "program": "The DFT code and BoltzTraP2 26.3.1", "known_error": "In our tests on 28 metals, its plasma frequencies missed the measured ones by 13% in the median and were mostly too high, most of all in the magnets Fe and FeSn, at 1.7 and 2.6 times the measured."}, "notes": ["BoltzTraP2 interpolated the bands from 11264 irreducible k-points. The sums over the Fermi surface are at 300 K, without spin–orbit coupling. The plasma frequency is Drude's, unscreened. All electrons are taken to have one mean free path λ, which isn't calculated. Correlations that make electrons heavier are left out."], "values": {"plasma_frequency_eV": 9.84, "rms_fermi_velocity_1e5_m_per_s": 13.7, "resistivity_times_mean_free_path_1e-16_ohm_m2": 7.24, "lowest_plasma_frequency_eV": 8.53, "highest_plasma_frequency_eV": 10.44, "resistivity_times_mean_free_path_along_best_axis_1e-16_ohm_m2": 6.55, "resistivity_times_mean_free_path_along_worst_axis_1e-16_ohm_m2": 9.2}, "structure": {"cell": {"a": 3.039, "c": 8.486}, "sites": [["Mg", "1a", 0, 0, 0], ["In", "1b", 0.5, 0.5, 0.2762], ["Al", "1a", 0, 0, 0.5405], ["Al", "1b", 0.5, 0.5, 0.7567]], "relaxed_in": "r²SCAN", "starting_structure": "a calculated one from the Alexandria database"}, "ground_state": {"method": "r²SCAN", "program": "dft", "energy_above_hull_meV_per_atom": 119, "magnetic_order": "none"}, "notes_on_the_results": {"notes": ["The plasma frequency is 10.44 eV in the ab plane and 8.53 along c, with a root mean square of 9.84. On their own k-mesh, these sums have 0.39 states per eV and atom at the Fermi level.", "The resistivity times λ is 6.55 × 10⁻¹⁶ Ω m² in the ab plane and 9.20 along c, with a harmonic mean of 7.24."]}, "run_times": {"this_property": ["r²SCAN single point with band energies, 8 runs (4 atoms, 588 k-points): from 8 s (bands at 320 k-points) to 17 s (bands at 594 k-points) on 4 vCPUs, summing to 1.8 min.", "r²SCAN single point with band energies, 6 runs (4 atoms, 588 k-points): from 12 s (bands at 1,536 k-points) to 20 s (bands at 3,755 k-points) on 16 vCPUs (AMD EPYC), summing to 98 s.", "BoltzTraP2, band interpolation and Boltzmann transport, 4 runs (4 atoms, 4 bands): from 9 s (243 irreducible k-points) to 24 s (1,536 irreducible k-points) on 4 vCPUs (Intel Xeon), summing to 66 s.", "BoltzTraP2, band interpolation and Boltzmann transport, 2 runs (4 atoms, 4 bands): 99 s (4,048 irreducible k-points) and 13 min (11,264 irreducible k-points) on 32 vCPUs (AMD EPYC).", "Together these used 8.4 vCPU-hours."]}}